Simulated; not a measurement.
{"formula": "NaMnBrF2", "space_group": "P2_1/m", "property": "band gap", "method": {"name": "HSE06, without phonons or spin–orbit coupling", "program": "dft"}, "notes": ["Whether the gap is direct is judged in the zone of the magnetic cell, which is twice as large as the crystal's primitive cell and folds its bands.", "Excitations within a partly filled d shell can absorb light far below this gap.", "The remaining notes are on the crystal's structure and ground state.", "r²SCAN+U can choose the wrong magnetic order, or give one to a crystal that really has none."], "structure": {"cell": {"a": 6.163, "b": 3.986, "c": 7.491, "beta": 103.89}, "sites": [["Na", "2e", 0.1801, 0.25, 0.4176], ["Mn", "2e", 0.1673, 0.25, 0.9036], ["Br", "2e", 0.5324, 0.25, 0.7868], ["F", "2e", 0.9772, 0.25, 0.1077], ["F", "2e", 0.9887, 0.25, 0.6385]], "relaxed_in": "r²SCAN+U (U = 1.7 eV on Mn)", "starting_structure": "a calculated one from the Alexandria database"}, "values": {"band_gap_eV": 4.89, "gap_type": "indirect", "least_direct_gap_eV": 4.97, "sizes_of_the_largest_moments_within_atomic_spheres_μB": {"Mn": 4.14}}, "ground_state": {"method": "r²SCAN+U", "program": "dft", "energy_above_hull_meV_per_atom": 55, "band_gap_eV": 4.14, "magnetic_order": "antiferromagnetic"}, "notes_on_the_results": {"on_the_method": {"known_error": "We have no test on such salts of divalent manganese, and in our tests on ten ionic halides without moments, to which it gave 4 to 6 eV, HSE06 was 1.1 to 2.6 eV narrower than the measured band gap."}}, "run_times": {"this_property": ["HSE06 single point with band energies (20 atoms, 20 k-points, bands at 7 k-points, spin-polarised): 47 s on 16 vCPUs (Intel Xeon)."]}}